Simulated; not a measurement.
{"formula": "Y3PN5", "space_group": "I4/mcm", "property": "magnetic moments under pressure", "method": {"name": "r²SCAN, from cells of slightly less and more volume with the shape and atoms relaxed, at 0 K", "program": "dft", "known_error": "In our tests of r²SCAN on three strongly magnetic metals, the net moment's fall with pressure was within 12% of the measured one in two of them, but three times too small in YFe₂, and in 29 crystals whose d ln m/d ln V was 1 or more, another meta-GGA found no magnetic order in half, and typically differed by a factor of two in the rest."}, "caution": "The crystal's structure or ground state is in some doubt; see the notes after the results.", "structure": {"cell": {"a": 6.454, "c": 10.536}, "sites": [["Y", "4a", 0, 0, 0.25], ["Y", "8h", 0.1796, 0.6796, 0], ["P", "4b", 0, 0.5, 0.25], ["N", "4c", 0, 0, 0], ["N", "16l", 0.1389, 0.6389, 0.348]], "relaxed_in": "r²SCAN", "starting_structure": "a calculated one from the Alexandria database"}, "values": {"log_moment_slope_with_log_volume": 0.13, "hydrostatic_bulk_modulus_GPa": 167}, "ground_state": {"method": "r²SCAN", "program": "dft", "energy_above_hull_meV_per_atom": 139, "magnetic_order": "ferromagnetic"}, "notes_on_the_results": {"notes": ["With 2% less and more volume (steps of 0.02 in ln V), and the shape and atoms relaxed, in the same magnetic order, the pressure changes by +3.48 and −3.19 GPa, which is a bulk modulus of 167 GPa. Each 1% of volume changes a by 0.38% and c by 0.23%.", "The integral of the spin density's size, which is 0.10 μB per atom, changes by −0.26% when squeezed and by +0.25% when stretched, so d ln m/d ln V is 0.13. The net moment changes by +0.003 and −0.003 μB per formula unit.", "The remaining notes are on the crystal's structure and ground state.", "DFT often gives a metal weak moments that the real one lacks, so this one's may not be real."]}, "run_times": {"this_property": ["r²SCAN relaxation in a fixed cell, 5 runs (18 atoms, 432 k-points, spin-polarised): from 23 s (3 steps) to 39 s (4 steps) on 16 vCPUs (AMD EPYC), summing to 2.3 min."]}}